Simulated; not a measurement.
{"formula": "VSe2", "space_group": "C2/m", "property": "plasma frequency and Fermi velocity", "method": {"name": "r²SCAN+rVV10", "program": "The DFT code and BoltzTraP2 26.3.1", "known_error": "In our tests on 28 metals, its plasma frequencies missed the measured ones by 13% in the median and were mostly too high, most of all in the magnets Fe and FeSn, at 1.7 and 2.6 times the measured."}, "notes": ["BoltzTraP2 interpolated the bands from 2464 irreducible k-points. The sums over the Fermi surface are at 300 K, without spin–orbit coupling. The plasma frequency is Drude's, unscreened. All electrons are taken to have one mean free path λ, which isn't calculated. Correlations that make electrons heavier are left out.", "These are the figures of the magnetic order that is given, and can change much with that order.", "The remaining notes are on the crystal's structure and ground state.", "Without a U, r²SCAN+rVV10 can turn an insulating sulfide or selenide with moments into a metal, as r²SCAN did GaV₄S₈ in our tests, though most such metals had no gap in HSE06 either.", "r²SCAN+rVV10 can give a metal moments that are too large, or that the real one lacks, and can choose the wrong order."], "caution": "The crystal's structure or ground state is in some doubt; see the notes after the results.", "structure": {"cell": {"a": 5.821, "b": 3.438, "c": 6.597, "beta": 107.16}, "sites": [["V", "2a", 0, 0, 0], ["Se", "4i", 0.2517, 0, 0.7556]], "relaxed_in": "r²SCAN+rVV10", "starting_structure": "a calculated one from the Open Quantum Materials Database"}, "values": {"plasma_frequency_eV": 1.94, "rms_fermi_velocity_1e5_m_per_s": 2.43, "resistivity_times_mean_free_path_1e-16_ohm_m2": 44.0, "lowest_plasma_frequency_eV": 0.4, "highest_plasma_frequency_eV": 2.43, "resistivity_times_mean_free_path_along_best_axis_1e-16_ohm_m2": 26.3, "resistivity_times_mean_free_path_along_worst_axis_1e-16_ohm_m2": 465, "spin_polarisation_of_current_percent": -38}, "ground_state": {"method": "r²SCAN+rVV10", "program": "dft", "energy_above_hull_meV_per_atom": 16, "magnetic_order": "ferromagnetic", "kind_of_order_is_decided_in_this_method": false}, "notes_on_the_results": {"notes": ["The plasma frequency is 2.43 eV along b, 2.28 along a and 0.40 normal to the ab plane, with a root mean square of 1.94.", "The resistivity times λ is 26.3 × 10⁻¹⁶ Ω m² along b, 35.8 along a and 465 normal to the ab plane, with a harmonic mean of 44.0.", "The mean plasma frequency is 1.08 eV for the majority spin and 1.61 eV for the minority spin, which add in squares. In these sums the two spins have 0.47 and 0.04 states per eV and atom, with root-mean-square velocities of 1.42 and 6.96 × 10⁵ m/s. With one relaxation time, the current's spin polarisation is 38%, in favour of the minority spin.", "The remaining notes are on the crystal's structure and ground state.", "Another structure of this formula, one built by analogy with a form of TaSe₂, in space group R3m, lies 11 meV per atom below the crystal.", "Another structure of this formula, one from the Materials Project in space group P-3m1, lies 6 meV per atom below the crystal.", "The magnetic order is undecided, since the lowest states are too close to rank with confidence."]}, "run_times": {"this_property": ["r²SCAN+rVV10 single point with band energies, 6 runs (3 atoms, 4,000 k-points, spin-polarised): from 22 s (bands at 323 k-points) to 66 s (bands at 1,232 k-points) on 16 vCPUs, summing to 4.3 min.", "BoltzTraP2, band interpolation and Boltzmann transport, 3 runs (3 atoms): from 7 s (6 bands, 323 irreducible k-points) to 42 s (7 bands, 2,464 irreducible k-points) on 4 vCPUs (AMD EPYC), summing to 59 s.", "Together these used 73 vCPU-minutes."]}}